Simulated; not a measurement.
{"formula": "CrO2", "space_group": "P4_2/mnm", "property": "the band gap in LAK, TASK, mTASK or HLE17, semilocal stand-ins for a hybrid", "method": {"name": "a meta-GGA made for gaps, starting from the crystal as relaxed in r²SCAN+U (U = 1 eV on Cr)", "program": "VASP 6.6.1", "settings": {"functional": "LAK"}, "run_in": "LAK", "in_general": "Each meta-GGA is self-consistent on the ground state's structure and magnetic order, without spin–orbit coupling. In our tests against measured gaps, mean errors for s–p semiconductors and wide-gap insulators were: TASK +0.1 and −0.5 eV, mTASK +0.4 and +0.5, LAK −0.2 and −2.4, HLE17 −0.3 and −1.7, and r²SCAN −0.6 and −2.5. All were low for oxides with empty d shells, and TASK averaged −0.7 in oxides and fluorides. VASP gives the levels, and our own scripts find the band edges. Any check in GPAW calls Libxc through a wrapper of our own for LAK and HLE17, and makes some of its PAW files afresh."}, "structure": {"cell": {"a": 4.41, "c": 2.925}, "sites": [["Cr", "2a", 0, 0, 0], ["O", "4f", 0.3025, 0.3025, 0]], "relaxed_in": "r²SCAN+U (U = 1 eV on Cr)", "starting_structure": "a measured one from the Crystallography Open Database"}, "values": {"band_gap_in_LAK_in_eV": 0, "excess_of_the_least_direct_gap_over_the_band_gap_in_LAK_in_eV": null}, "notes_on_the_results": {"notes": ["Band gap in LAK, by VASP, on the structure and in the magnetic order that r²SCAN+U gave: none, so it is a metal. It is a half-metal, with a gap of 2.72 eV in the minority spin. It keeps the ground state's symmetry and order of moments, so a gapped state with the orbitals or the charges ordered otherwise would be missed. It has no U, but was started by a run in r²SCAN with one, in the ground state's filling of the d orbitals, and kept that filling.", "Band gap in r²SCAN+U itself, by our DFT code in the ground state: none, so it is a metal.", "Moments within atomic spheres in LAK: Cr 1.88 μB (r²SCAN+U has 1.91), O 0.13 μB (r²SCAN+U has 0.16)."]}, "run_times": {"this_calculation": ["VASP, LAK ground state and band-edge search, including its r²SCAN+U start (6 atoms, 350 k-points, spin-polarised): 2.5 min on 16 vCPUs (AMD EPYC)."]}}